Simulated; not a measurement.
{"formula": "La4Te3S4", "space_group": "C2/m", "property": "Seebeck coefficient against doping and temperature", "of": {"carriers": "holes"}, "method": {"name": "Boltzmann equation at a constant relaxation time, on HSE06's bands with spin–orbit coupling, as our own script fitted them to its levels and r²SCAN's", "program": "The DFT code and BoltzTraP2 26.3.1", "known_error": "In our only tests with gaps over 1 eV in r²SCAN, on three oxides and TiCoSb, whose gaps reach 2.2 eV, it fell short of all 14 measured coefficients, typically by a third."}, "notes": ["BoltzTraP2 interpolated the bands from 530 k-points that symmetry leaves distinct, and misses further points near the edges by about 1 meV.", "Each mass is that of one parabolic band with as many holes and the same conductivity or Seebeck coefficient.", "While one sign of carrier conducts, the coefficient depends on how the relaxation time changes with energy, and not on its length. The second set of values has scattering in proportion to the density of states, which in doped crystals missed measurements by more, nearly always falling short, and sometimes had the wrong sign.", "The highest power factor is sought among the dopings of 10¹⁷ to 10²¹ per cm³ that give the coefficient the carriers' own sign, and leave the Fermi level within 0.5 eV of the gap.", "Doping only moves the Fermi level in the static crystal's bands, which is crude at 10²¹ per cm³. Phonon drag and polarons are left out, and whether the crystal can be so doped or so heated isn't calculated.", "The remaining notes are on the crystal's structure and ground state.", "The gap in r²SCAN+rVV10 is typically 20 to 30% too narrow, by our tests."], "caution": "Some of these results are doubtful; see the notes after them.", "values": {"net_doping_per_cm3": [1e+18, 1e+19, 1e+20, 1e+21], "seebeck_coefficient_microvolt_per_K": {"300 K": [616, 418, 225, 57], "600 K": [687, 488, 290, 96], "900 K": [722, 524, 326, 128]}, "seebeck_coefficient_with_scattering_by_density_of_states_microvolt_per_K": {"300 K": [552, 355, 167, 1], "600 K": [639, 441, 244, 54], "900 K": [686, 488, 290, 97]}, "seebeck_coefficient_by_axis_microvolt_per_K": {"best conducting": {"300 K": [611, 413, 218, 43], "600 K": [678, 480, 282, 88], "900 K": [719, 520, 322, 127]}, "second": {"300 K": [629, 431, 238, 75], "600 K": [698, 500, 302, 105], "900 K": [725, 526, 328, 124]}, "third": {"300 K": [611, 415, 237, 109], "600 K": [720, 521, 325, 132], "900 K": [753, 554, 356, 157]}}, "conductivity_over_relaxation_time_1e18_per_ohm_m_s": {"300 K": [0.026, 0.26, 2.4, 15], "600 K": [0.015, 0.15, 1.4, 10], "900 K": [0.0098, 0.097, 0.95, 7.2]}, "conductivity_over_relaxation_time_by_axis_1e18_per_ohm_m_s": {"best conducting": {"300 K": [0.053, 0.52, 4.9, 27], "600 K": [0.028, 0.28, 2.7, 18], "900 K": [0.018, 0.18, 1.7, 13]}, "second": {"300 K": [0.023, 0.22, 2.2, 15], "600 K": [0.014, 0.14, 1.4, 11], "900 K": [0.0098, 0.098, 0.95, 7.5]}, "third": {"300 K": [0.0026, 0.026, 0.23, 2.0], "600 K": [0.0018, 0.018, 0.18, 1.5], "900 K": [0.0014, 0.014, 0.13, 1.2]}}, "fermi_level_below_the_valence_band_top_eV": {"300 K": [-0.12, -0.06, 0.0, 0.1], "600 K": [-0.32, -0.2, -0.08, 0.07], "900 K": [-0.53, -0.35, -0.17, 0.03]}, "conductivity_mass_in_electron_masses": {"300 K": [1.1, 1.1, 1.2, 1.9], "600 K": [1.9, 1.9, 2.0, 2.8], "900 K": [2.9, 2.9, 3.0, 3.9]}, "seebeck_mass_in_electron_masses": {"300 K": [2.6, 2.6, 2.6, 1.9], "600 K": [2.2, 2.2, 2.2, 1.7], "900 K": [2.0, 2.0, 1.9, 1.6]}, "highest_power_factor_over_relaxation_time_1e10_W_per_m_K2_s": {"300 K": 13, "600 K": 15, "900 K": 15}, "doping_at_that_power_factor_per_cm3": {"300 K": 2e+20, "600 K": 3e+20, "900 K": 4e+20}, "seebeck_coefficient_at_that_power_factor_microvolt_per_K": {"300 K": 176, "600 K": 193, "900 K": 197}, "gap_of_these_bands_eV": 2.35}, "structure": {"cell": {"a": 7.026, "b": 14.578, "c": 7.009, "beta": 100.59}, "sites": [["La", "8j", 0.2425, 0.3416, 0.7464], ["Te", "2a", 0, 0, 0], ["Te", "4i", 0.3696, 0, 0.6298], ["S", "4g", 0, 0.2759, 0], ["S", "4h", 0, 0.2184, 0.5]], "relaxed_in": "r²SCAN+rVV10", "starting_structure": "a guess, made by putting other elements into another crystal's structure, and relaxing or resizing it with learned potentials"}, "ground_state": {"method": "r²SCAN+rVV10", "program": "dft", "energy_above_hull_meV_per_atom": 28, "magnetic_order": "none"}, "notes_on_the_results": {"notes": ["The bands are r²SCAN's, corrected by a fit to HSE06's own levels at 36 k-points. Near the edges the fit misses a point that is left out of it by about 6 meV, on average.", "The bands have a gap of 2.35 eV, against a gap of 1.93 eV in r²SCAN with spin–orbit coupling. HSE06 places f bands only roughly, so these results would be unreliable if the narrow f bands of La lay near a band edge, which this calculation doesn't tell.", "Within 0.3 eV of their top, the valence bands have maxima at the zone-boundary point k = (0.5, 0.5, 0) (2 valleys), at the zone-boundary point k = (0, 0, 0.5) (one valley, 0.01 eV lower), at a point near k = (0.57, 0, −0.47) (2 valleys, 0.08 eV lower), at a point near k = (0.27, 1, −0.23) (2 valleys, 0.28 eV lower) and further off at other points. Here k is in the reciprocal axes of the conventional cell. Valleys with a barrier of under 15 meV between them count as one.", "The values without an axis are for grains of all orientations side by side. In so low a symmetry the axes are the conductivity's principal ones, which are found anew at each doping and temperature. It can conduct under 5% as well along the third as it does at best, so the coefficient there is of little use."]}, "run_times": {"this_property": ["r²SCAN single point, 2 runs (11 atoms): 11 s (32 k-points) and 29 s (135 k-points) on 4 vCPUs (AMD EPYC).", "r²SCAN single point with band energies, 2 runs (11 atoms, 32 k-points): 10 s (bands at 53 k-points) and 13 s (bands at 73 k-points) on 16 vCPUs (AMD EPYC).", "r²SCAN single point with band energies (11 atoms, 32 k-points, bands at 15 k-points): 15 s on 4 vCPUs (AMD EPYC).", "r²SCAN+SOC single point with band energies, 9 runs (11 atoms, 32 k-points): from 14 s (bands at 6 k-points) to 1.9 min (bands at 110 k-points) on 16 vCPUs, summing to 7.7 min.", "Gaussian-process model of a hybrid's correction to the bands, 3 runs: 2 to 3 s each on 4 vCPUs (AMD EPYC), summing to 8 s.", "HSE06+SOC single point with band energies, 2 runs (11 atoms, 12 k-points, light settings): 3.0 min (bands at 12 k-points) and 3.8 min (bands at 18 k-points) on 16 vCPUs (Intel Xeon).", "BoltzTraP2, band interpolation and Boltzmann transport (11 atoms, 11 bands, 530 irreducible k-points): 5 s on 4 vCPUs (AMD EPYC).", "BoltzTraP2, band interpolation and search for valleys (11 atoms, 11 bands, 530 irreducible k-points): 3 s on 4 vCPUs (AMD EPYC).", "Together these used 4.0 vCPU-hours."]}}